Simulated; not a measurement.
{"formula": "C4H4O4", "space_group": "P2_1/c", "property": "relaxed structure and formation energy", "method": {"name": "r²SCAN+rVV10", "program": "dft", "known_error": "On molecular and organic crystals with hydrogen in our tests, none with a Hubbard U, it put 14 formation energies 0.1 eV per atom below their measured enthalpies, and made volumes 5% too small, on average. Its competing phases and elements may have used any of our builds. Put on one zero, their energies agreed within 0.13 meV per atom in nine of ten, but about one magnetic run in fifty ended in another state."}, "notes": ["The hull is built from a list of measured and predicted phases of these elements, in the same method. Most of those were relaxed by a learned potential and then loosely by DFT, which in a few left the potential's cell as it was.", "The formation energy leaves out zero-point energy, which matters with so much hydrogen.", "The cohesive energy is relative to free atoms, and not to free molecules.", "An organic compound can lie far above the hull and still keep, since its bonds change only over high barriers.", "The groups are judged by their atoms' distances, and leave out bonds to metals.", "A label such as C1 counts that element's sites, in the structure's order.", "The formation energy is relative to graphite, H₂ molecules and O₂ molecules.", "Another structure of this formula may hold other molecules, as an isomer does, and then isn't a form of the same compound.", "In a crystal of molecules, the gap in r²SCAN+rVV10 was typically 35 to 45% narrower than by G₀W₀ in our tests."], "values": {"formation_energy_eV_per_atom": -0.706, "energy_above_hull_meV_per_atom": 174, "cohesive_energy_eV_per_atom": 5.0, "band_gap_eV": 3.25, "gap_is_direct": false, "least_direct_gap_eV": 3.39, "density_g_per_cm3": 1.78, "volume_Å3_per_atom": 9.03, "magnetic_order": "none", "covalent_groups_of_non_metals_per_formula_unit": {"C4H4O4": 1}, "dimensions_of_bonding": 0, "is_polar": false, "nearest_neighbours_Å": {"H–O": 1.01, "C–H": 1.08, "C–O": 1.23}, "neighbours": {"C1 and C4": "2 O at 1.23 to 1.31 Å (119 to 122° apart) and 1 C at 1.47 to 1.48 Å", "C2 and C3": "1 H at 1.08 to 1.09 Å and 2 C at 1.34 to 1.48 Å (C–C–C 128 to 131°)", "H1 and H4": "1 C at 1.08 to 1.09 Å", "H2": "1 O at 1.01 Å, facing 1 O at 1.58 Å (O–H···O 175°)", "H3": "1 O at 1.03 Å, facing 1 O at 1.44 Å (O–H···O 172°)", "O1 and O4": "1 C at 1.23 to 1.24 Å", "O2 and O3": "1 H at 1.01 to 1.03 Å and 1 C at 1.30 to 1.31 Å"}, "lowest_mixture_of_other_formulas": [{"formula": "H2O", "space_group": "R-3", "share_of_atoms": 0.5, "formation_energy_eV_per_atom": -1.067, "structure_is_from": "the Materials Project"}, {"formula": "CO2", "space_group": "Pa-3", "share_of_atoms": 0.25, "formation_energy_eV_per_atom": -1.384, "structure_is_from": "the Materials Project"}, {"formula": "C", "share_of_atoms": 0.25}], "energy_above_that_mixture_meV_per_atom": 174}, "measured": ["Measured at 180 K: a = 7.003 Å, b = 10.085 Å, c = 7.546 Å and β = 118.31° (Chemical Communications, 2006; COD 7100672). The relaxed volume is 7.6% smaller. In the measured cell, the relaxed fractional coordinates put every atom but H within 0.10 Å of its measured place, and every H within 0.17 Å. A measured place of H is often rough, above all where it was found with X-rays, which hardly see H and put it too near the atom that it is bonded to.", "Measured: volume 9.78 Å³/atom (180 K, diffraction)."], "structure": {"cell": {"a": 6.86, "b": 10.004, "c": 7.008, "beta": 115.71}, "sites": [["C", "4e", 0.0283, 0.1508, 0.2777], ["C", "4e", 0.1922, 0.0663, 0.4413], ["C", "4e", 0.3677, 0.1053, 0.6137], ["C", "4e", 0.452, 0.2406, 0.6939], ["H", "4e", 0.1648, 0.5404, 0.9143], ["H", "4e", 0.2287, 0.6443, 0.4813], ["H", "4e", 0.2139, 0.1746, 0.9588], ["H", "4e", 0.4686, 0.0267, 0.7155], ["O", "4e", 0.0311, 0.2255, 0.7764], ["O", "4e", 0.1228, 0.5818, 0.3712], ["O", "4e", 0.3515, 0.1518, 0.0945], ["O", "4e", 0.3804, 0.7525, 0.6406]], "relaxed_in": "r²SCAN+rVV10", "before_relaxation": {"source": "a measured one from the Crystallography Open Database", "space_group": "P2_1/c", "cell": {"a": 7.003, "b": 10.085, "c": 7.546, "beta": 118.31}, "sites": [["C", "4e", 0.0293, 0.1506, 0.2799], ["C", "4e", 0.192, 0.0659, 0.4414], ["C", "4e", 0.3633, 0.1038, 0.6124], ["C", "4e", 0.4463, 0.2375, 0.697], ["H", "4e", 0.1719, 0.5271, 0.9207], ["H", "4e", 0.22, 0.6428, 0.467], ["H", "4e", 0.224, 0.1806, 0.973], ["H", "4e", 0.4473, 0.0325, 0.6949], ["O", "4e", 0.0324, 0.2279, 0.7785], ["O", "4e", 0.1213, 0.5811, 0.3656], ["O", "4e", 0.3481, 0.1544, 0.1014], ["O", "4e", 0.3909, 0.7475, 0.6394]]}}, "notes_on_the_results": {"notes": ["DFT reaches this structure both by itself and after a learned potential has taken the relaxation's first steps. No distortion of lower symmetry was looked for, except any that an order of spins or orbitals brings, so the crystal may be unstable against one.", "Its volume ends 8% smaller and its cell's c ends 7% shorter than in the measured structure from which it began. The calculation leaves out thermal and zero-point expansion.", "The strongest bonds, judged by their lengths, form separate C₄H₄O₄ groups, and the shortest contact between those is H–O at 1.58 Å. Between atoms other than H it is O–O at 2.59 Å.", "Another structure of this formula, a measured one (COD 7100673) in space group Pc, lies 1 meV per atom above the crystal, which counts as a tie, and has nearly the same volume.", "The relaxed crystal is itself among the listed phases, and the Materials Project or the COD lists a sample in its space group.", "No moments survive from a start with parallel spins.", "The band gap is indirect, from Γ to the zone-boundary point k = (0.5, 0, 0). The least direct gap lies at a point near k = (0.25, 0, −0.22). Here k is in the reciprocal axes of the conventional cell."]}, "run_times": {"relaxation_and_ground_state": ["The learned potential PET-MAD, first guess at the structure, which DFT may not use (48 atoms): 17 s on 4 vCPUs (AMD EPYC).", "r²SCAN+rVV10 single point, 2 runs (48 atoms, 24 k-points, spin-polarised): 17 to 18 s each on 16 vCPUs (Intel Xeon).", "r²SCAN+rVV10 relaxation, 5 runs (48 atoms): from 9 s (24 k-points, 2 steps) to 45 s (24 k-points, 15 steps) on 16 vCPUs (Intel Xeon), summing to 2.1 min.", "r²SCAN+rVV10 single point with band energies, 3 runs (48 atoms, 24 k-points): from 9 s (bands at 11 k-points) to 27 s (bands at 68 k-points) on 16 vCPUs (Intel Xeon), summing to 52 s.", "Together these used 57 vCPU-minutes."]}}